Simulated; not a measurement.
{"formula": "Na2CuH3", "space_group": "Cmce", "property": "point defect", "of": {"defect": "Na vacancy", "site": ["Na", "8f", 0, 0.0472, 0.1527]}, "method": {"name": "HSE06 supercell at one k-point, with the atoms held where r²SCAN left them after a search in PBEsol, and corrected for its size", "program": "VASP 6.6.1, with our DFT code for the band gap and the permittivities, and pydefect 0.10.1 for the correction"}, "notes": ["Only the nearest neighbours are listed, so longer bonds may be left out.", "The remaining notes are on the crystal's structure and ground state.", "The gap in r²SCAN is typically 20 to 30% too narrow, by our tests."], "caution": "Some of these results are doubtful; see the notes after them.", "structure": {"cell": {"a": 5.058, "b": 9.865, "c": 11.423}, "sites": [["Na", "8f", 0, 0.0472, 0.1527], ["Na", "8f", 0, 0.1508, 0.5708], ["Cu", "8f", 0, 0.2462, 0.3298], ["H", "8e", 0.25, 0.303, 0.25], ["H", "8f", 0, 0.0868, 0.366], ["H", "8f", 0, 0.1553, 0.9456]], "relaxed_in": "r²SCAN", "starting_structure": "a guess, made by putting other elements into another crystal's structure, and relaxing or resizing it with learned potentials"}, "values": {"host_band_gap_eV": 3.65, "stable_charges": null, "transition_levels": [{"charges": "+1/-1", "above_valence_band_eV": null, "below_conduction_band_eV": null}]}, "ground_state": {"method": "r²SCAN", "program": "our DFT code", "energy_above_hull_meV_per_atom": 0, "magnetic_order": "none"}, "notes_on_the_results": {"notes": ["Charges from +3 to −1 were calculated, in a supercell of 96 atoms whose images lie 10.1 Å apart. There, at one mean-value k-point, away from Γ, VASP relaxed 17 defect structures with PBEsol, and then, with r²SCAN, the best at each charge that the defect held. A relaxation stops, often at its first step in the second functional, once it is predicted to gain under 4 meV more in the first or 8 meV in the second, and that gain is counted. One that runs out of steps may have up to 50 meV left. The size correction (after Kumagai and Oba) uses a static permittivity of 9.9 to 12.4 by axis. Of two sites it is on the one that is lowest at a charge of −1, by 0.18 eV in PBEsol. Its other charges were started only there, and on another site its levels may differ.", "VASP then ran HSE06 on four of the defect's structures and on the perfect cell, with the atoms held. Those are the states that were stable in r²SCAN or might become so, and the hybrid hasn't tested any other charge. The valence-band top is the perfect cell's highest level, moved by r²SCAN's step from its k-point to the true top, and the gap of 3.6 eV is HSE06's by our DFT code.", "The study in r²SCAN has these doubts. At a charge of +1, but for the move of the valence-band top to HSE06's, holes are bound hardly more deeply than in the perfect crystal, if at all, and may lie on the host. So that charge isn't counted. Whether a charge more positive than −1 is stable isn't known, since that turns on an energy that this method can't give. The hybrid ran only on its structures, so a level beside a charge of +1 isn't settled here either.", "As the Fermi level rises through the gap, the defect's charge seems to go from +1 to −1. (+1/−1) isn't settled, and came out 0.85 eV above the valence-band top and 2.80 eV below the conduction-band bottom. It takes more than one electron at once (negative U), and there the charge 0 lies 0.54 eV higher.", "Counting from the valence-band top, the study from r²SCAN's energies, in the same gap, has (+1/−1) at 0.78 eV. Not all of that study's levels are settled.", "At a charge of −1, its 5 nearest H (at first 2.29 to 2.60 Å away) move about 0.15 Å outwards. At a charge of +1, one H atom nearby moves 2.1 Å towards the site, and then has 1 H at 0.77 Å.", "HSE06 often makes so wide a gap too narrow, by a few tenths of an eV or, in the widest, by over 2 eV, so levels may lie further from one edge or both than is given, and one just inside the true gap may be missed.", "The remaining notes are on the crystal's structure and ground state.", "Learned potentials relaxed some other structures of this formula and put them higher, and DFT didn't calculate them, so one may still be lower."], "on_the_method": {"known_error": "This sort of defect wasn't checked systematically, but donors' levels deeper than 0.1 eV were 0.3 eV from measured ones on average, and anion vacancies' 0.5 eV."}}, "run_times": {"this_property": ["Our DFT code, r²SCAN single point (24 atoms, 30 k-points): 9 s on 4 vCPUs (Intel Xeon).", "Our DFT code, HSE06 single point with band energies (24 atoms, 30 k-points, bands at 2 k-points): 54 s on 16 vCPUs (AMD EPYC).", "Our DFT code, r²SCAN single point with band energies (24 atoms, 108 k-points, bands at 4 k-points): 18 s on 4 vCPUs (Intel Xeon).", "Our DFT code, r²SCAN DFPT Γ-point phonons, permittivity and Born charges with their ground state (24 atoms, 81 k-points, further k-points of its own for the field's response): 84 s on 16 vCPUs (Intel Xeon).", "pydefect, finite-size charge corrections, 22 runs: 2 to 5 s each on 4 vCPUs, summing to 57 s.", "Its runs, timed or not, include those on the perfect crystal, and the semilocal search for the defect's structures."]}}